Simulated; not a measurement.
{"formula": "Zn2BeO3", "space_group": "Imm2", "property": "Seebeck coefficient against doping and temperature", "of": {"carriers": "electrons"}, "method": {"name": "Boltzmann equation at a constant relaxation time, on r²SCAN's bands with spin–orbit coupling", "program": "The DFT code and BoltzTraP2 26.3.1", "known_error": "In our only tests with gaps over 1 eV in r²SCAN, on three oxides and TiCoSb, whose gaps reach 2.2 eV, it fell short of all 14 measured coefficients, typically by a third."}, "notes": ["BoltzTraP2 interpolated the bands from 245 k-points that symmetry leaves distinct, and misses further points near the edges by about 1 meV.", "Each mass is that of one parabolic band with as many electrons and the same conductivity or Seebeck coefficient.", "The values without an axis are for grains of all orientations side by side.", "While one sign of carrier conducts, the coefficient depends on how the relaxation time changes with energy, and not on its length. The second set of values has scattering in proportion to the density of states, which in doped crystals missed measurements by more, nearly always falling short, and sometimes had the wrong sign.", "The highest power factor is sought among the dopings of 10¹⁷ to 10²¹ per cm³ that give the coefficient the carriers' own sign, and leave the Fermi level within 0.5 eV of the gap.", "Doping only moves the Fermi level in the static crystal's bands, which is crude at 10²¹ per cm³. Phonon drag and polarons are left out, and whether the crystal can be so doped or so heated isn't calculated.", "The remaining notes are on the crystal's structure and ground state.", "The gap of an oxide of Zn, Cd, In or tetravalent Sn in r²SCAN is often half the real one."], "caution": "Some of these results are doubtful; see the notes after them.", "structure": {"cell": {"a": 2.985, "b": 9.104, "c": 4.371}, "sites": [["Zn", "4d", 0, 0.3382, 0], ["Be", "2a", 0, 0, 0.0028], ["O", "2b", 0, 0.5, 0.298], ["O", "4d", 0, 0.1483, 0.2114]], "relaxed_in": "r²SCAN", "starting_structure": "a calculated one from the Alexandria database"}, "values": {"net_doping_per_cm3": [1e+18, 1e+19, 1e+20, 1e+21], "seebeck_coefficient_microvolt_per_K": {"300 K": [-344, -161, -46, null], "600 K": [-435, -243, -88, null], "900 K": [-490, -295, -124, null]}, "seebeck_coefficient_with_scattering_by_density_of_states_microvolt_per_K": {"300 K": [-294, -121, -25, null], "600 K": [-384, -195, -53, null], "900 K": [-436, -243, -80, null]}, "seebeck_coefficient_by_axis_microvolt_per_K": {"a": {"300 K": [-344, -161, -45, null], "600 K": [-435, -242, -87, null], "900 K": [-489, -294, -123, null]}, "b": {"300 K": [-345, -161, -45, null], "600 K": [-435, -243, -88, null], "900 K": [-490, -295, -124, null]}, "c": {"300 K": [-345, -161, -46, null], "600 K": [-436, -243, -88, null], "900 K": [-491, -296, -124, null]}}, "conductivity_over_relaxation_time_1e18_per_ohm_m_s": {"300 K": [0.087, 0.86, 7.8, null], "600 K": [0.084, 0.83, 7.6, null], "900 K": [0.08, 0.8, 7.4, null]}, "conductivity_over_relaxation_time_by_axis_1e18_per_ohm_m_s": {"a": {"300 K": [0.086, 0.85, 7.6, null], "600 K": [0.082, 0.82, 7.5, null], "900 K": [0.079, 0.78, 7.3, null]}, "b": {"300 K": [0.089, 0.88, 7.9, null], "600 K": [0.085, 0.84, 7.8, null], "900 K": [0.082, 0.81, 7.6, null]}, "c": {"300 K": [0.087, 0.85, 7.7, null], "600 K": [0.083, 0.82, 7.6, null], "900 K": [0.08, 0.79, 7.4, null]}}, "fermi_level_above_the_conduction_band_bottom_eV": {"300 K": [-0.04, 0.04, 0.23, null], "600 K": [-0.13, 0.0, 0.22, null], "900 K": [-0.25, -0.06, 0.2, null]}, "conductivity_mass_in_electron_masses": {"300 K": [0.32, 0.33, 0.36, null], "600 K": [0.34, 0.34, 0.37, null], "900 K": [0.35, 0.35, 0.38, null]}, "seebeck_mass_in_electron_masses": {"300 K": [0.31, 0.31, 0.33, null], "600 K": [0.32, 0.32, 0.33, null], "900 K": [0.32, 0.33, 0.34, null]}, "highest_power_factor_over_relaxation_time_1e10_W_per_m_K2_s": {"300 K": 2.3, "600 K": 6.3, "900 K": 11}, "doping_at_that_power_factor_per_cm3": {"300 K": 2e+19, "600 K": 4e+19, "900 K": 9e+19}, "seebeck_coefficient_at_that_power_factor_microvolt_per_K": {"300 K": -130, "600 K": -136, "900 K": -133}, "gap_of_these_bands_eV": 2.32}, "ground_state": {"method": "r²SCAN", "program": "dft", "energy_above_hull_meV_per_atom": 64, "magnetic_order": "none"}, "notes_on_the_results": {"notes": ["The bands have a gap of 2.32 eV, against a gap of 2.32 eV without spin–orbit coupling.", "Within 0.3 eV of their bottom, the conduction bands have minima at Γ (one valley).", "A null Seebeck coefficient at one doping is where the Fermi level would lie over 0.5 eV beyond the gap, which wasn't calculated."]}, "run_times": {"this_property": ["r²SCAN+SOC single point with band energies, 2 runs (6 atoms, 144 k-points): 13 s (bands at 112 k-points) and 13 s (bands at 100 k-points) on 16 vCPUs (Intel Xeon).", "r²SCAN+SOC single point with band energies (6 atoms, 144 k-points, bands at 61 k-points): 19 s on 4 vCPUs (Intel Xeon).", "BoltzTraP2, band interpolation and Boltzmann transport (6 atoms, 10 bands, 245 irreducible k-points): 18 s on 4 vCPUs (AMD EPYC).", "BoltzTraP2, band interpolation and search for valleys (6 atoms, 10 bands, 245 irreducible k-points): 10 s on 4 vCPUs (AMD EPYC).", "Together these used 10 vCPU-minutes."]}}